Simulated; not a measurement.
{"material": "amorphous Si₉₄Zn₆ oxide", "nominal_atomic_percent": {"O": 65.99, "Si": 31.97, "Zn": 2.04}, "how_its_cells_were_made": "The learned potential PET-MAD-S 1.6 cooled 6 melts of about 100 atoms (starting temperature 4400 to 4500 K) at 97 to 99 K/ps, with its pressure corrected to DFT's, to 45% of their starting temperature, and then to 300 K in a few ps. VASP, in r²SCAN+rVV10 without spin, then relaxed each glass's atoms and volume at 0 K. Springs kept the hot anions from pairing. So fast a quench leaves more disorder than a real glass has, and the composition may really crystallise or unmix.", "cell": "Number 3 of 6. One cell's values scatter about the glass's.", "atoms_in_the_cell": {"O": 66, "Si": 32, "Zn": 2}, "structure": {"method": "A learned potential's quench, last relaxed in r²SCAN+rVV10 by our DFT code.", "cubic_cell_side_angstrom": 11.279, "positions_angstrom": {"O": [[11.13, 7.65, 5.56], [5.83, 0.47, 0.68], [0.46, 9.39, 0.08], [7.3, 7.05, 10.48], [3.23, 5.94, 0.8], [6.26, 9.57, 3.95], [0.28, 4.21, 9.96], [2.38, 0.71, 7.43], [8.7, 6.3, 5.51], [4.11, 10.39, 2.15], [0.2, 7.28, 9.9], [6.71, 4.41, 5.66], [2.66, 8.35, 9.86], [2.66, 8.25, 1.78], [2.15, 0.97, 4.97], [6.87, 5.24, 1.09], [11.17, 0.28, 4.21], [0.91, 10.76, 9.14], [0.75, 6.74, 1.01], [7.34, 4.29, 10.09], [0.95, 2.68, 3.34], [3.85, 10.57, 5.75], [9.01, 3.36, 5.62], [2.54, 5.86, 9.47], [5.33, 8.37, 9.67], [0.28, 1.97, 8.45], [9.36, 2.8, 9.53], [1.06, 0.21, 1.94], [7.4, 3.17, 7.82], [3.46, 1.38, 0.91], [9.51, 4.74, 1.47], [8.4, 0.58, 0.55], [11.02, 0.68, 11.1], [5.09, 5.57, 10.33], [10.99, 9.31, 2.77], [9.74, 10.07, 9.8], [5.34, 8.5, 6.22], [10.04, 6.94, 3.33], [3.98, 9.86, 8.17], [10.11, 1.75, 2.02], [8.64, 11.16, 7.67], [0.16, 2.51, 5.77], [10.34, 9.08, 7.48], [9.79, 7.91, 0.87], [7.25, 1.56, 5.87], [3.33, 3.71, 10.86], [6.17, 10.83, 7.05], [10.96, 5.04, 5.02], [1.15, 2.6, 0.73], [7.05, 1.51, 9.85], [7.73, 2.81, 1.93], [1.38, 7.62, 7.66], [2.0, 6.01, 3.19], [7.91, 8.7, 8.52], [4.14, 8.26, 3.86], [7.85, 4.97, 3.43], [6.32, 6.85, 4.5], [10.56, 4.21, 7.55], [8.23, 10.44, 5.29], [2.04, 9.87, 3.71], [3.93, 10.4, 10.78], [1.28, 9.88, 6.26], [7.92, 0.39, 3.06], [8.47, 9.05, 2.91], [2.42, 1.54, 9.86], [7.1, 10.0, 10.53]], "Si": [[0.42, 8.59, 6.76], [0.76, 1.65, 4.54], [10.2, 6.53, 4.89], [6.93, 8.52, 9.83], [8.52, 1.4, 1.93], [7.76, 2.91, 9.36], [4.3, 0.0, 0.82], [7.54, 3.12, 6.24], [4.86, 9.92, 6.83], [11.24, 7.85, 0.13], [9.15, 9.75, 8.33], [1.49, 0.95, 8.71], [7.36, 5.65, 4.79], [2.2, 6.71, 1.77], [3.28, 9.23, 2.9], [7.09, 0.29, 10.96], [7.74, 10.22, 3.76], [2.59, 2.34, 11.23], [6.64, 5.57, 10.81], [10.5, 3.78, 6.01], [10.78, 3.3, 8.9], [11.17, 10.54, 10.37], [0.66, 10.53, 3.19], [3.53, 5.29, 10.65], [7.57, 0.08, 6.46], [8.02, 4.43, 1.93], [0.19, 1.36, 1.22], [9.8, 8.28, 2.47], [3.97, 9.25, 9.66], [5.55, 8.27, 4.62], [1.7, 7.23, 9.19], [2.37, 11.1, 6.08]], "Zn": [[10.7, 4.55, 0.19], [1.18, 4.45, 3.49]]}}, "density": {"method": "The volume that VASP's r²SCAN+rVV10 gave after the learned potential's quench.", "known_error": "It was 4% from the measured density (root mean square) in 45 oxide glasses and dense films.", "g_per_cm3": 2.41}, "thermal_conductivity": {"method": "Calculated by the harmonic theory of Allen and Feldman, in r²SCAN+rVV10 without spin, by our plane-wave PAW DFT code. That relaxed the cell's atoms again at its volume, to 0.003 eV/Å, and found its force constants by perturbation theory, at 500 eV and Γ. They were interpolated to 4×4×4 wavevectors, with the long-ranged forces of the Born charges. A mode's diffusivity sums its couplings to the others by the heat flux, and we gave that sum's delta function a Gaussian's standard deviation of 1.5 meV, which is four spacings of the lower half of the modes. The modes have Bose–Einstein statistics, and the structure is frozen at every temperature. Anharmonicity, the long free paths of sound waves, any electrons' heat and a film's interfaces are left out.", "known_error": "It usually reads low, and it failed its check on films. For about 55 bulk oxide glasses at room temperature, it gave a median 0.8 of the measured value, and 0.65 to 1.1 for eight in ten. About a quarter of those were measured as diffusivities, which we multiplied by our own heat capacities. For 19 oxide and nitride films the median was 0.8 too, but that range was 0.5 to 1.6, and it predicted the changes between one laboratory's films no better than assuming none. In–Zn and In–Ga–Zn oxides read 0.45 to 0.75, and no oxide of Hf or Zr could be checked. Other temperatures are nearly unchecked, and the cold values can be much lower still, as Si₃N₄'s was at 100 K.", "at_300_k_w_per_m_k": 0.989, "along_x_y_and_z_at_300_k_w_per_m_k": [0.893, 1.16, 0.914], "by_temperature_w_per_m_k": {"100 K": 0.481, "150 K": 0.676, "200 K": 0.813, "250 K": 0.913, "300 K": 0.989, "400 K": 1.09, "500 K": 1.16, "600 K": 1.2}}, "dielectric_response": {"method": "Perturbation theory in r²SCAN+rVV10 by our DFT code, on a shifted 2×2×2 mesh, with the ions' part from the harmonic modes at Γ. One soft mode can dominate that part in a cell.", "known_error": "These weren't themselves checked against measurements. In 356 oxide cells both constants were a median 2% above those of a method in VASP, whose static constant erred by about 25% against measured oxides. That one was 1.6 to 1.8 times too high for five of nine films with much La or Zr, and only 0.4 to 0.6 of the four highest measured constants, those of Nb₂O₅, SrTa₂O₆, LaLuO₃ and a bismuth borate.", "electronic_dielectric_constant": 2.24, "static_dielectric_constant": 4.52, "mean_born_charges_e": {"O": -1.64, "Si": 3.27, "Zn": 1.75}}, "run_times": ["r²SCAN+rVV10 relaxation, perturbation theory with a field and Allen–Feldman sums in our DFT code (100 atoms): 434 s on 16 vCPUs (AMD EPYC)."]}